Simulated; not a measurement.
{"formula": "SrCu2Ga5", "space_group": "Immm", "property": "surface energy and work function", "of": {"face": "(0 1 1)", "termination": "half a plane of Sr, with Ga at 0.92 Å beneath it as cut"}, "method": {"name": "r²SCAN on a slab", "program": "dft", "known_error": "In our r²SCAN tests, work functions were 0.2 eV too low on average and up to 0.7 (37 faces of 16 crystals), and five elements' mean surface energies within 21% of measurement; compounds' are untested."}, "notes": ["The surface stress is rough: in our test on one face of a metal, it went from 0.8 to 1.9 N/m with the mesh and the thickness.", "The cut leaves half of one plane on each side, and a face that ends in a whole plane can have very different values.", "The cut breaks 28.4 Sr–Ga (3.35 to 3.70 Å), 8.1 Cu–Ga (2.45 Å), 8.1 Ga–Ga (2.95 Å) and 8.1 Sr–Cu (3.27 Å) bonds per nm², for the two new faces together.", "The slab is bare and stoichiometric. A learned potential (PET-OMat) chose its cut and starting positions, from which r²SCAN relaxed it. A reconstruction may have been missed, and no other thickness was tried."], "structure": {"cell": {"a": 4.059, "b": 7.093, "c": 9.868}, "sites": [["Sr", "2a", 0, 0, 0], ["Cu", "4j", 0.5, 0, 0.2592], ["Ga", "2d", 0.5, 0, 0.5], ["Ga", "8l", 0, 0.1894, 0.3491]], "relaxed_in": "r²SCAN", "starting_structure": "a calculated one from the Alexandria database", "slab": {"atoms": 48, "thickness_A": 17.3, "surface_cell": {"a": 6.41, "b": 8.12, "gamma": 108.5}}}, "values": {"surface_energy_J_per_m2": 1.02, "work_function_eV": 2.82, "tensile_surface_stress_averaged_over_directions_N_per_m": 1.2, "outer_atoms_move_out_from_slab_middle_A": {"Sr": -0.19}}, "ground_state": {"method": "r²SCAN", "program": "dft", "energy_above_hull_meV_per_atom": 43, "magnetic_order": "none"}, "notes_on_the_results": {"notes": ["Another cut of this face gives 1.06 J/m², as the mean of its two sides.", "The remaining notes are on the crystal's structure and ground state.", "The crystal's relaxation began in space group C2/m with 8 atoms in the primitive cell, and ended within 0.03 Å of the higher symmetry of space group Immm."]}, "run_times": {"this_property": ["The learned potential PET-OMat, first guess at the structure, which DFT may not use (8 atoms): 10 s on 4 vCPUs (AMD EPYC).", "The learned potential PET-OMat, screening and relaxations of candidate slabs, 3 runs (at most 112 atoms): from 25 s (1 face) to 5.8 min (13 faces) on 16 vCPUs, summing to 7.1 min.", "r²SCAN relaxation in a fixed cell, 4 runs (cell with vacuum, 5 steps): from 67 s (48 atoms, 30 k-points) to 1.9 min (40 atoms, 36 k-points) on 16 vCPUs, summing to 6.0 min.", "r²SCAN single point, 8 runs: from 11 s (8 atoms, 1,536 k-points) to 2.4 min (48 atoms, 63 k-points, cell with vacuum) on 16 vCPUs, summing to 10 min.", "Together these used 6.2 vCPU-hours.", "These runs were for 4 cuts of its faces together."]}}